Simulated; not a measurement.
{"formula": "Lu2Hf2O7", "space_group": "C2/m", "property": "large polarons", "method": {"name": "r²SCAN, by Fröhlich's model and Feynman's solution of it, from the band masses, the Born charges and the vibrations at Γ", "program": "dft", "known_error": "In our tests on six simple semiconductors and halides, the electrons' coupling lay within 20% of the value that follows from measurements in five (listed by Devreese, arXiv:cond-mat/0004497) and was half of it in CuCl (whose measured phonon we took from memory), and holes, edges of d or f bands and compounds of Pb, Bi or Po weren't tested."}, "notes": ["Spin–orbit coupling is left out. Where an edge is made of the levels of Hf, other than s levels, it can change that carrier's mass severalfold, and the other values change with the mass.", "r²SCAN puts lutetium's filled 4f level too high, which may make the holes too heavy. In our tests on 66 wide-gap oxides of Lu, their conductivity mass in r²SCAN was typically 1.5 times that on HSE06's bands, and in 20 it was over twice that.", "Masses are in electron masses, at the polar phonons' energy from each band edge, and α is the Fröhlich coupling. The model leaves out short-range forces, which can trap a carrier whatever its α.", "Here k is in the reciprocal vectors of the cell that is given.", "The remaining notes are on the crystal's structure and ground state.", "The gap in r²SCAN is typically 20 to 30% too narrow, by our tests.", "With spin–orbit coupling a gap in r²SCAN is usually too narrow, so it needn't be nearer the real one than the gap without."], "caution": "Some of these results are doubtful; see the notes after them.", "structure": {"cell": {"a": 6.805, "b": 9.298, "c": 5.509, "beta": 100.06}, "sites": [["Lu", "4g", 0, 0.31, 0], ["Hf", "4i", 0.2572, 0, 0.3985], ["O", "2c", 0, 0, 0.5], ["O", "4i", 0.4415, 0, 0.733], ["O", "8j", 0.2315, 0.1759, 0.1989]], "relaxed_in": "r²SCAN", "starting_structure": "a calculated one from the Alexandria database"}, "values": {"electron_frohlich_coupling": 1.83, "electron_polaron_binding_meV": 127, "electron_polaron_mass_m_e": 0.66, "hole_frohlich_coupling": 3.97, "hole_polaron_binding_meV": 282, "hole_polaron_mass_m_e": 6.5, "mean_longitudinal_polar_phonon_meV": 68}, "ground_state": {"method": "r²SCAN", "program": "dft", "energy_above_hull_meV_per_atom": 129, "magnetic_order": "none"}, "notes_on_the_results": {"notes": ["ε∞ is 3.49 and ε₀ is 9.70, and 1/ε∞ − 1/ε₀, as a mean over directions, is 0.183. The longitudinal polar modes that screen most lie between 33 and 112 meV. One mean stands for them only roughly.", "Electrons, at Γ: the conductivity mass is 0.47, and α uses ⟨√m⟩² = 0.47. Summed over the polar modes, α is 1.83, and with a mean phonon of 68 meV the length √(ħ/2mω) is 11.0 Å. The polaron is bound by 127 meV, and its mass is 0.66.", "Holes, at the zone-boundary point k = (0, 1, 0.5): the conductivity mass is 1.9, and α uses ⟨√m⟩² = 2.2. Summed over the polar modes, α is 3.97, and with a mean phonon of 67 meV the length √(ħ/2mω) is 5.1 Å. The polaron is bound by 282 meV, and its mass is 6.5. With the band's anisotropy, the coupling is taken to add to the polaron's mass as α = 4.73 would in a round band. By direction and band, the masses run from about 0.97 to 4.9 or more, so one mass stands for them only roughly. So heavy a carrier, with so short a length, may really be a small polaron, which this model doesn't describe. Another valley at a point near k = (0.59, 0.41, −0.36), 0.14 eV further from the gap, is left out.", "The remaining notes are on the crystal's structure and ground state.", "Another structure of this formula, one built by analogy in space group Fd-3m, lies 42 meV per atom below the crystal."]}, "run_times": {"this_property": ["r²SCAN DFPT Γ-point phonons, permittivity and Born charges with their ground state (11 atoms, 60 k-points, further k-points of its own for the field's response): 29 s on 16 vCPUs (AMD EPYC).", "r²SCAN single point with band energies, 5 runs (11 atoms, 60 k-points): from 13 s (bands at 51 k-points) to 23 s (bands at 105 k-points) on 4 vCPUs (AMD EPYC), summing to 86 s.", "Together these used 13 vCPU-minutes."]}}